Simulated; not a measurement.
{"film": "amorphous In–Ga–Zn oxide (In:Ga:Zn = 2:1:3)", "defect": "one F in place of an O", "series": "F atoms in place of O in amorphous In–Ga–Zn oxide (In:Ga:Zn = 2:1:3), from site to site", "method": "Plane-wave PAW DFT in our DFT code, at the one k-point (¼, ¼, ¼) and at the film's own fixed lattice. r²SCAN found the structures, with the middle of a smooth cutoff at 330 eV in the searches and then at 540 eV. HSE06, DD-PBE0 and HISS are single points at those structures, at 510 eV. DD-PBE0 has 1/ε∞ = 0.26 of exact exchange, by the film's calculated ε∞, and HISS is a double range-separated hybrid. An even number of electrons was relaxed without spin, and then tested for a lower magnetic state in r²SCAN, but not in the hybrids. \"HSE06, relaxed\" is no single point, but has each structure converged again in HSE06. At each charge DFT relaxed starting structures about the site. Where a first round of those gave a form of the wanted sort, with an even number of electrons, a learned potential proposed more. The lowest form of that sort was taken, which needn't be the lowest in the cell. Where hops were searched, it then settled, step by step, into any lower minimum that it reaches with its charge kept, either over less than 0.2 eV or, if that minimum is no hop away, by a way no higher than its lowest hop. The film wasn't annealed about it. At +1 it's the ion F⁻ at the chosen O's site, or within 2.5 Å of it. At −1, r²SCAN searched for a form that traps two further electrons on metals, of which one lies within 4.2 Å of that site or of the ion. Where there is none, or the level (+1/−1) lies over the conduction edge, it's a shallow donor as far as this search shows, and any such trap is at most metastable. Its starts had the ion at or beside its site, so that form and level are for an ion that has had no time to diffuse away. Parting into a neutral vacancy and a distant ion is often lower, and is estimated apart, where both were calculated. That adds the vacancy's formation energy to that of the added ion that is its cell's lowest in r²SCAN, with no interaction or barrier. Charge 0 wasn't searched, since all three traps of one electron that we tested gave it to the band in a larger cell. A formation energy has the Fermi level at the same method's conduction edge, counts F from ½F₂ and O from ½O₂ at rest, and has Kumagai and Oba's correction for a charge's images. A level (q/q′) is the Fermi level at which those charges' lowest forms tie. Unless they say otherwise, levels are counted from the same method's conduction edge in the perfect cell, with its atoms at rest, so a positive one is in the band. The valence edge is that cell's highest filled level, and a level under it means that the holes would rather be in the band. Two charges' forms may lie at different places, and what is calculated from both then includes the energy of that move. The edges are from a 2×2×2 mesh through Γ. Electrons that spread over more than a quarter of the atoms are the band's, and give no value. Atoms' charges and spins, lengths and harmonic wavenumbers are r²SCAN's, the last with all but the defect's own atoms held. A free energy adds the ideal gases, those atoms' modes and an O₂'s spin states, less the chosen O's three modes for each O of the film that those atoms include or replace, and no other change in the film's vibrations or edges. To see whether the glass itself had relaxed, each of r²SCAN's forms was undone and relaxed, which can miss a gain. A form one hop away wasn't, and may include one. It's the end of a hop that was recorded, and others may end lower. In, Ga and Zn count as bonded to O, F or N within 2.65, 2.35 and 2.5 Å, and to Cl within 0.35 more. Two anions are bonded within 2.1 Å, or 2.3 with Cl. A metal's count of O leaves out an added O₂. Its bond to O is broken or made if it passes that length by 0.15 Å on both sides. Coordinates are in Å from the middle of the defect's anions, or from the O that has most of a lone hole, as are a form's distances to the chosen site and to other forms. The film's change leaves out any atom that is added or taken out, with its bonds.", "film's_making": "The film is modelled by 7 cubic, periodic and stoichiometric cells of 162 atoms, with no surface and no hydrogen of their own. A learned potential cooled each from a melt, at 10 K/ps from 1,900 to 700 K, at no pressure. 3 more of this film's cells were dropped for beginning to crystallise. r²SCAN relaxed the cells to zero pressure, though a cube keeps a shear stress of about 1 GPa, and aged them: it put a vacancy (neutral, and +2) or a proton at each O, or a hydride beside each metal atom, relaxed, undid that and relaxed again, and kept any form that was over 0.04 eV lower with no O–O or metal–metal bond. A wider search can still find lower ones. A sputtered or ALD film isn't made so, and its structure may differ.", "known_errors": "At 30 sites of ten such defects in three compositions, r²SCAN's search was repeated with up to twice the starts and other random shakes. Of their 55 forms, 51 kept their energy within 0.05 eV. The other four differed by 0.3 to 0.5 eV (20 to 35% of r²SCAN's mean gap), two each way, so a search can miss a lower form. The two that fell were among the five traps beside F or Cl, so the level (+1/−1) may well be too high, there by 0.15 eV. In cells four times as large, relaxed again in r²SCAN at the lower cutoff and with no new search, 55 formation energies moved by 0.13 eV, and 39 levels by 0.12 (root mean squares; both about 9% of that gap). Those of charged added O, of two holes and of two trapped electrons moved by up to 0.5. At the same structures, 16 r²SCAN levels differed in VASP by 0.04 eV, and 47 formation energies by 0.08 (root mean squares; 3 and 6% of that gap). From each method's conduction edge, 27 two-electron levels of added O, and of N, F or Cl in an O's place, lay on average 0.60 eV higher in r²SCAN than in the RPA with G₀W₀'s edge, and 0.42 higher in HSE06 (20 and 14% of G₀W₀'s gap). DD-PBE0's and HISS's differed from the RPA's by 2 and 4% of it (root mean squares).", "lab_check": "No energy or level of this defect in an amorphous film was compared with a measurement, so those and their trends with composition are unchecked. In crystals, the enthalpies of making ZnF₂ and GaF₃ from their metals' oxides and F₂, with O₂ given off, were compared with measured ones, at 298 K and with r²SCAN's harmonic modes. HSE06's were 2.5% off (0.05 eV for each F; a root mean square), within our bar of 0.2 eV, r²SCAN's and DD-PBE0's 3%, and HISS's 6%. In crystalline In₂O₃ and ZnO, r²SCAN's search found no form that traps further electrons. That agrees with measured films of In₂O₃ and (Mg,Zn)O, in which F is a shallow donor, though most of their F gives no carrier. HSE06's gap of amorphous InGaZnO₄ is 21% under measured ones, and DD-PBE0's and HISS's are 8 to 9% over.", "cell": {"atoms": "In24 Ga12 Zn36 O90", "side_Å": 12.63, "film's_density_g/cm³": 6.06}, "site": "cell 4, site 117 (In2Zn2), an O that was chosen at random, apart from its cell's others", "that_O_in_the_perfect_film": {"its_metals_(and_how_many_O_each_has)": "Zn at 1.94 Å (4 O), Zn at 1.97 Å (4 O), In at 2.12 Å (5 O), In at 2.27 Å (6 O)", "Bader_charge_e": -1.29, "electron's_potential_energy_over_the_mean_at_O_eV": -0.12, "atoms_within_3.5_Å_of_it_xyz": "O 0.00 0.00 0.00; Zn 0.80 -1.49 0.95; Zn 0.91 0.34 -1.71; In -1.82 0.00 1.08; In 0.81 1.88 0.99; O -0.53 -1.29 2.39; O 1.84 1.86 -0.93; O -0.85 1.43 2.30; O 1.95 0.51 2.25; O -0.48 1.11 -2.88; O 0.93 -1.30 -2.71; O 0.05 -3.15 0.04; O -2.94 1.19 -0.32; O -0.39 3.26 -0.11; In -1.70 2.49 -1.65"}, "cell's_gap_eV": {"r²SCAN": 1.13, "HSE06": 2.23, "DD-PBE0": 3.02, "HISS": 3.15, "HSE06, relaxed": 2.29}, "calculated_static_permittivity_in_the_correction": 14.4, "charges": [{"charge": "+1", "starting_structures": "26", "it_is": "a fluoride ion", "its_anions": [{"atom": "F", "its_metals_(and_how_many_O_each_has)": "Zn at 2.13 Å (4 O), In at 2.20 Å (4 O), Zn at 2.21 Å (3 O), In at 2.58 Å (5 O)", "Bader_charge_e": -0.81}], "from_the_chosen_site_Å": 0.26, "film's_change": {"furthest_move": "Zn by 0.43 Å", "bonds_broken": "1 Zn–O", "bonds_made": "1 Zn–O"}, "atoms_within_3.5_Å_xyz": "F 0.00 0.00 0.00; Zn 1.08 -1.36 1.24; In -1.77 0.09 1.32; Zn 1.33 0.46 -1.71; In 1.05 2.04 1.19; O -0.43 -1.20 2.46; O 2.02 1.90 -0.70; O -0.64 1.49 2.38; O -0.23 1.16 -2.69; O 1.98 0.36 2.16; O 0.29 -2.99 0.25; O 1.14 -1.23 -2.52; O -2.77 1.23 -0.15; In -1.50 2.52 -1.48; O -0.19 3.32 0.06; Zn 0.90 -2.91 -1.62", "its_own_atoms'_wavenumbers_cm⁻¹": [349, 242, 185], "formation_energy_eV": {"r²SCAN": -1.13, "HSE06": -0.93, "DD-PBE0": -0.6, "HISS": -0.57, "HSE06, relaxed": -0.86}, "of_which_the_images'_correction_in_r²SCAN_eV": 0.09, "to_add_for_a_free_energy_eV": {"against": "1 bar of F₂ and 0.2 bar of O₂", "100 °C": -0.08, "250 °C": -0.11, "400 °C": -0.14}}, {"charge": "−1", "starting_structures": "40, of which 26 shared their charge with a band, or had no bond to hold it", "it_is": "a fluoride ion, with two electrons trapped near it", "its_anions": [{"atom": "F", "its_metals_(and_how_many_O_each_has)": "Zn at 1.92 Å (3 O), Zn at 2.03 Å (3 O)", "Bader_charge_e": -0.79}], "trapped_electrons": {"of_the_highest_filled_level": "In with 3 O has 31% (and gains 0.95 e), Zn with 3 O has 7% (and gains 0.07 e)", "closest_of_those_metals": "In–Zn at 2.83 Å, against 3.01 in the perfect film"}, "from_the_chosen_site_Å": 2.19, "film's_change": {"furthest_move": "O by 0.54 Å", "move_over_0.5_Å": "1 O", "bonds_broken": "1 In–O", "bonds_made": "1 In–O"}, "atoms_within_3.5_Å_xyz": "F 0.00 0.00 0.00; Zn -1.24 -0.72 1.28; Zn -0.95 1.07 -1.44; O -0.29 2.67 -0.54; O -1.17 -0.53 -2.49; O 0.21 -1.75 2.30; O -0.13 1.39 2.54; Zn 1.54 2.54 -0.06; Zn -1.32 -2.18 -1.53; O 2.12 -2.05 -0.43; Zn 1.86 -1.89 1.42; O -1.93 -2.39 0.33; In -1.22 2.83 1.38; O 3.11 1.37 0.08; O 1.57 1.16 -2.82", "its_own_atoms'_wavenumbers_cm⁻¹": [396, 268, 173], "trapped_electrons'_Kohn–Sham_level_from_the_conduction_edge_eV": {"r²SCAN": -0.31, "HSE06": -0.88, "DD-PBE0": -1.6, "HISS": -1.36, "HSE06, relaxed": -1.0}, "formation_energy_eV": {"r²SCAN": 0.31, "HSE06": 0.11, "DD-PBE0": -0.22, "HISS": -0.09, "HSE06, relaxed": 0.07}, "of_which_the_images'_correction_in_r²SCAN_eV": 0.06, "to_add_for_a_free_energy_eV": {"against": "1 bar of F₂ and 0.2 bar of O₂", "100 °C": -0.07}}], "between_the_charges'_forms_in_r²SCAN_Å": {"+1 and −1": 2.3}, "levels_from_the_conduction_edge_eV": {"(+1/−1)": {"r²SCAN": 0.72, "HSE06": 0.52, "DD-PBE0": 0.19, "HISS": 0.24, "HSE06, relaxed": 0.47}}, "stablest_of_these_charges_at_the_conduction_edge,_before_any_hop": {"r²SCAN": "+1", "HSE06": "+1", "DD-PBE0": "+1", "HISS": "+1", "HSE06, relaxed": "+1"}, "those_methods_agree_on_it": true, "formation_energy_of_this_site's_bare_vacancy,_before_any_settling_elsewhere,_by_charge_eV": {"+2": {"r²SCAN": 2.72, "HSE06": 2.93, "DD-PBE0": 3.65, "HISS": 4.08, "HSE06, relaxed": 3.08}, "0": {"r²SCAN": 3.5, "HSE06": 3.25, "DD-PBE0": 3.29, "HISS": 3.75, "HSE06, relaxed": 3.27}}, "energy_of_filling_it_from_½F₂,_with_electrons_at_the_conduction_edge_eV": {"from charge 0 to +1": {"r²SCAN": -4.63, "HSE06": -4.18, "DD-PBE0": -3.89, "HISS": -4.32, "HSE06, relaxed": -4.13}, "from charge +2 to +1": {"r²SCAN": -3.86, "HSE06": -3.87, "DD-PBE0": -4.25, "HISS": -4.65, "HSE06, relaxed": -3.94}}, "if_it_parts_into_that_vacancy_and_a_distant_ion": {"added_ions_compared_in_this_cell": 2, "formation_energy_of_the_lowest_at_−1_eV": {"r²SCAN": -3.19, "HSE06": -3.11, "DD-PBE0": -3.48, "HISS": -3.76, "HSE06, relaxed": -3.12}, "its_sum_with_the_neutral_vacancy's_eV": {"r²SCAN": 0.3, "HSE06": 0.14, "DD-PBE0": -0.19, "HISS": 0.0, "HSE06, relaxed": 0.15}, "that_sum_over_the_searched_form_at_−1_eV": {"r²SCAN": 0.0, "HSE06": 0.03, "DD-PBE0": 0.03, "HISS": 0.09, "HSE06, relaxed": 0.07}, "level_(+1/−1)_with_that_sum,_from_the_conduction_edge_eV": {"r²SCAN": 0.72, "HSE06": 0.54, "DD-PBE0": 0.2, "HISS": 0.28, "HSE06, relaxed": 0.5}}, "notes": ["At charge −1, in r²SCAN, the highest filled level lies within 0.55 eV of the conduction edge, so in a larger cell the band may take its electrons.", "At charge −1 the ion lies 2.2 Å from its site, so that form may be better seen as an added ion near a neutral vacancy.", "In r²SCAN, HSE06, DD-PBE0, HISS and relaxed HSE06 it's a shallow donor here, unless the ion can leave its site behind, and this form at −1 is at most metastable."], "note_on_the_runs": "A run of rough relaxations has up to four, with the time of all and the steps of the longest.", "run_times": ["rough r²SCAN relaxations of a search, in our DFT code, 22 runs (162 atoms): 76 to 1,267 s each on 4 vCPUs (AMD EPYC, Intel Xeon).", "relaxations with a learned potential, and not DFT (162 atoms): 6 s on one shared H100.", "r²SCAN relaxation and single point, in our DFT code, 3 runs (162 atoms): 225 to 302 s each on 8 vCPUs (AMD EPYC, Intel Xeon).", "single points in HSE06, DD-PBE0, HISS, with the search for lower states, in our DFT code, 2 runs (162 atoms): 41 to 49 s each on one H100.", "HSE06 relaxation and single point, in our DFT code, 2 runs (162 atoms): 23 to 28 s each on one H100.", "r²SCAN force constants by finite differences, in our DFT code, 3 runs (162 atoms): 196 to 338 s each on 8 vCPUs (AMD EPYC).", "the molecule F₂ in each method, with its modes, in our DFT code (2 atoms): 148 s on 8 vCPUs (AMD EPYC).", "the molecule O₂ in each method, in our DFT code (2 atoms): 46 s on one H200.", "rough r²SCAN relaxations of a search, in our DFT code (162 atoms): 7 s on one H200.", "r²SCAN relaxation and single point, in our DFT code (162 atoms): 18 s on one H200.", "single points in HSE06, DD-PBE0, HISS, with the search for lower states, in our DFT code (162 atoms): 35 s on one H200.", "HSE06 relaxation and single point, in our DFT code (162 atoms): 26 s on one H200.", "single points in r²SCAN, HSE06, DD-PBE0, HISS, with the search for lower states, in our DFT code (162 atoms): 97 s on one H200.", "single points in HSE06, with the search for lower states, in our DFT code (162 atoms): 31 s on one H200."]}